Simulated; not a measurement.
{"formula": "RhSn2", "space_group": "I4/mcm", "property": "relaxed structure and ground state", "method": {"name": "r²SCAN0", "program": "dft", "in_general": "The crystal is relaxed with density functional theory in a plane-wave PAW code, using r²SCAN0, a hybrid of r²SCAN with a quarter of exact exchange, with spin. DFT starts from a learned potential's guess (PET-MAD or PET-OMat) where that lies near the starting structure, and from the starting structure too where the guess goes far. A few collinear magnetic orders are tried wherever a moment survives, and the relaxation keeps the starting symmetry unless such an order lowers it. All this is at 0 K, for perfectly ordered crystals, without zero-point energy, spin–orbit coupling, a Hubbard U or long-range dispersion forces. Here r²SCAN relaxes each crystal first and searches its magnetic orders. r²SCAN0 then relaxes it again on a coarser k-mesh, and its energy is corrected to the usual mesh by the change that r²SCAN shows between the two. In HSE06, where we tested it, that leaves an error of about 2 meV per atom in an insulator, and up to 20 in a metal. Where both functionals give a crystal no moments and a gap of over 0.15 eV, and r²SCAN shows that the coarser mesh displaces its structure, that is corrected in the same way."}, "notes": ["r²SCAN0 began from r²SCAN's result, and ran on a coarser k-mesh. Its energy is corrected to the usual mesh by the change that r²SCAN shows between the two, which in a metal leaves it uncertain by 5 to 20 meV per atom."], "values": {"volume_Å3_per_atom": 19.1, "density_g_per_cm3": 9.86, "formation_energy_eV_per_atom": -0.504, "band_gap_eV": 0.0, "magnetic_order": "none"}, "structure": {"cell": {"a": 6.408, "c": 5.583}, "sites": [["Rh", "4a", 0, 0, 0.25], ["Sn", "8h", 0.1632, 0.6632, 0]], "relaxed_in": "r²SCAN0", "starting_structure": "a measured one from the Crystallography Open Database", "before_relaxation": {"space_group": "I4/mcm", "cell": {"a": 6.41, "c": 5.656}, "sites": [["Rh", "4a", 0, 0, 0.25], ["Sn", "8h", 0.1605, 0.6605, 0]]}}, "measured": ["Measured at an unlisted temperature: a = 6.410 Å and c = 5.656 Å (Havinga et al., Journal of the Less-Common Metals 27, 169, 1972; COD 1523795). The relaxed volume is 1.4% smaller. In the measured cell, the relaxed fractional coordinates put every atom within 0.03 Å of its measured place."], "notes_on_the_results": {"notes": ["Relaxed RhSn₂: space group I4/mcm, 6 atoms in the primitive cell, 19.10 Å³ per atom, 9.86 g/cm³", "Neighbours: Rh has 8 Sn at 2.77 Å and 2 Rh at 2.79 Å. Sn has 4 Rh at 2.77 Å and 11 Sn at 2.96 to 3.49 Å.", "Formation energy: −0.504 eV per atom, from fcc Rh (space group Fm-3m) and grey Sn (space group Fd-3m).", "Magnetism: no moments. No lower state with moments came from a search in r²SCAN, or from a start with high spins in r²SCAN0.", "r²SCAN had relaxed the crystal to 19.70 Å³ per atom.", "Band gap (r²SCAN0): none, so it is a metal."]}, "run_times": {"this_calculation": ["r²SCAN single point, 7 runs (6 atoms): from 5 s (9×9×9 k-mesh) to 13 s (768 k-points) on 4 vCPUs, summing to 58 s.", "r²SCAN relaxation, 2 runs (6 atoms, 4 steps): 10 s (9×9×9 k-mesh) and 12 s (7×7×7 k-mesh) on 4 vCPUs.", "r²SCAN0 single point, 3 runs (6 atoms, 5×5×5 k-mesh): from 40 s to 63 s (spin-polarised) on 16 vCPUs, summing to 2.5 min.", "r²SCAN0 relaxation (6 atoms, 5×5×5 k-mesh, 5 steps): 2.4 min on 16 vCPUs (AMD EPYC).", "Together these used 83 vCPU-minutes."]}}